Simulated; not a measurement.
{"formula": "CdAl2Se4", "space_group": "I-4", "property": "Bader charges", "method": {"name": "r²SCAN+rVV10, with Bader's analysis of the density", "program": "our DFT code", "known_error": "In our tests on over 100 crystals, our DFT code's and VASP's mean charges of an element differed by 0.01 e in the median, and by about 0.3 e at most, in perchlorates, where our DFT code's match a calculation with all the electrons."}, "notes": ["A Bader charge is not an oxidation state: in a salt it's usually smaller, and in an alloy it also counts how the atoms share the space.", "Our own script averages the atoms' charges, and gives any maximum of the density on a bond between two like atoms of a non-metal or metalloid to those atoms.", "The remaining notes are on the crystal's structure and ground state.", "The gap in r²SCAN+rVV10 is typically 20 to 30% too narrow, by our tests."], "caution": "The crystal's structure or ground state is in some doubt; see the notes after the results.", "values": {"mean_charges_e": {"Cd": 0.81, "Al": 2.22, "Se": -1.32}, "mean_basin_volumes_Å3": {"Cd": 21.2, "Al": 6.3, "Se": 36.2}}, "structure": {"cell": {"a": 5.774, "c": 10.72}, "sites": [["Cd", "2a", 0, 0, 0], ["Al", "2b", 0, 0, 0.5], ["Al", "2c", 0, 0.5, 0.25], ["Se", "8g", 0.2343, 0.228, 0.3623]], "relaxed_in": "r²SCAN+rVV10", "starting_structure": "a measured one from the Crystallography Open Database"}, "ground_state": {"method": "r²SCAN+rVV10", "program": "our DFT code", "energy_above_hull_meV_per_atom": 0, "magnetic_order": "none"}, "notes_on_the_results": {"notes": ["The remaining notes are on the crystal's structure and ground state.", "Learned potentials relaxed some other structures of this formula and put them higher, and DFT didn't calculate them, so one may still be lower."]}, "run_times": {"this_property": ["Our DFT code, r²SCAN+rVV10 single point with Bader charges (7 atoms, 245 k-points): 37 s on 4 vCPUs (AMD EPYC)."]}}